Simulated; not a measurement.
{"formula": "Mg7Au", "space_group": "Fm-3m", "property": "orbital make-up of the electronic states", "method": {"name": "r²SCAN, with Löwdin's projections of the states", "program": "our DFT code", "known_error": "In our tests on 61 crystals, our DFT code and VASP agreed within 0.05 eV on a centre and 1 point on a share nine times in ten, but another choice of orbitals often changes a share by 10 to 60% of itself, and typically moves a centre by 0.1 eV, or by 0.3 for an early metal's d and 0.7 for a metal's p."}, "notes": ["Our DFT code projects the states on free atoms' orbitals, made orthogonal by Löwdin's method, and our own script averages over energy, so counts and shares are approximate.", "A shell's centre is the mean energy of the middle 80% of its filled states, over all its element's atoms, and its marks are the means around their 10% and 90% points. Its count includes its share of the bonds, so a formally empty shell has one too.", "Energies are from the Fermi level, and states are counted down to −12 eV. A shell may have gaps between its marks, so its centre is a mean and needn't be a level. Weight in a distant band can pull a mark far out, and the centre too.", "Densities of states are of both spins, and are converged to about 5%, except beside narrow peaks and in dips. Those at the Fermi level are averaged over about 0.1 eV, so beside a steep edge they take in its tail.", "These states are calculated without spin–orbit coupling, which would split Au 5d."], "caution": "Some of these results are doubtful; see the notes after them.", "structure": {"cell": {"a": 8.716}, "sites": [["Mg", "4a", 0, 0, 0], ["Mg", "24d", 0, 0.25, 0.25], ["Au", "4b", 0.5, 0.5, 0.5]], "relaxed_in": "r²SCAN", "starting_structure": "a calculated one from the Alexandria database"}, "values": {"filled_shells": {"Au 5d": {"electrons_per_atom": 9.8, "centre_eV": -4.8, "lower_mark_eV": -5.1, "upper_mark_eV": -4.0}}, "states_at_the_fermi_level_per_eV_per_atom": 0.45, "mean_states_per_eV_per_atom_in_ranges_from_the_fermi_level": {"−1.5 to 0 eV": 0.34, "−0.3 to 0 eV": 0.37, "0 to 0.3 eV": 0.42, "0 to 1.5 eV": 0.38}, "shares_at_the_fermi_level_percent": {"Au 5d": 2, "the rest": 98}, "states_at_the_fermi_level_per_eV_per_atom_of_its_element": {"Au 5d": 0.067}}, "ground_state": {"method": "r²SCAN", "program": "our DFT code", "energy_above_hull_meV_per_atom": 103, "magnetic_order": "none"}, "notes_on_the_results": {"notes": ["Within 1.5 eV of the Fermi level the density of states, per eV and atom and averaged over about 0.1 eV, is highest (0.45) at the Fermi level. Within 1.5 eV of the Fermi level it is lowest (0.31) at +0.90 eV.", "The rest of the states lies in shells that aren't named, such as most elements' outer s, or in no orbital, as between the atoms. At the Fermi level it is so large that the named shells are a poor description. Most metals' empty p shells aren't projected on, so their neighbours' counts and shares take in part of that weight."]}, "run_times": {"this_property": ["Our DFT code, r²SCAN single point with density of states (8 atoms, 7×7×7 k-mesh, 13×13×13 k-mesh for the density of states): 16 s on 4 vCPUs (AMD EPYC)."]}}